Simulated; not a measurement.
{"series": "A molecule breaks one of a surface atom's bonds (the etchant: H₂O; the proton's relay: H₂O; the surface: Si(111), with one H on each top Si atom; the site: 1; the atom's end groups at first: (OH); the kind of bond: one to the solid; the earlier steps' gas: H₂O)", "what_changes": "the number of earlier steps on that atom", "about": "These values are gathered from the members' own records, and the series may have further members that aren't given here. A pair of members is compared in the methods that have both. The methods disagree on it if two put it in opposite orders, each by more than any stated margin, and it's otherwise too close to tell if one is within that margin. Signs are counted likewise. A percentage is null where the mean size is within the margin. Agreement between methods doesn't show that they're right.", "quantities": [{"quantity": "the adsorption energy, in eV", "methods_and_checks": ["Plane-wave PAW DFT on slabs in VASP 6.6.1, with no zero-point terms. A learned potential proposed the structures, r²SCAN+rVV10 converged them, and any other method is a single point on those. Where 17 saddles from the same search were set against experiments, mostly for small molecules on silicon and metals, r²SCAN+rVV10's energy from the gas was off by 0.38 eV on average (70% of their mean size), and too low in 16. Against seven measured activation energies of eliminations from silanes, halodisilanes and germanes in the gas, r²SCAN+rVV10 with zero-point terms was off by 0.18 eV on average (8%), and missed our mark on the changes between like reactions (0.28 eV off, or about 100% of their mean size). On those molecules ωB97M-V (7%) and CCSD(T) (5%) met our marks. The highest step of one atom's removal didn't predict the measured activation energies of eight whole etches of Si and SiO₂, and missed our mark. Three of those, all by halogens or their atoms, had a stage for which no path to a stable product was found, and the other five were off by 0.8 eV on average (about 80%). These checks, and any counts of repeated searches, are from calculations in our DFT code, another code. The quickest 26 of 28 steps that were searched afresh in both codes had the same sort of outcome, though in one a search found only a part of the path. Their r²SCAN+rVV10 barriers and other energies differed by a mean 0.018 eV (under 2%), and by at most 0.05 eV but for two reaction energies (0.13 and 0.28 eV), whose searches probably found different products. The other 2 weren't compared. RPBE has no dispersion term, so can put a state that dispersion binds, as it does a large adsorbed molecule, far too high. The methods' agreement is therefore also counted without it. A value “on a cluster” is a hybrid's on the slab, corrected to the named method on a cluster that is cut from it, and so isn't independent of that hybrid's."], "members": [{"member": "0, (*Si)₃Si(OH), bond to *Si (a back bond)", "r²SCAN+rVV10": -0.92, "CCSD(T) on a cluster": -0.77, "HSE06-D3(BJ)": -0.86, "rev-vdW-DF2": -0.86, "RPBE": -0.36, "ωB97M-V on a cluster": -0.81}, {"member": "2, (*Si)Si(OH)₃, bond to *Si (a back bond)", "note": "On its path the second molecule reacts by itself, and relays no proton, and the first only takes its place afterwards. Earlier steps left its group in a pit, and the value includes the relief of any strain there.", "r²SCAN+rVV10": -1.05, "CCSD(T) on a cluster": -0.9, "HSE06-D3(BJ)": -0.99, "rev-vdW-DF2": -1.0, "RPBE": -0.45, "ωB97M-V on a cluster": -0.92}], "agreement": {"margin": 0.03, "all methods but CCSD(T) on a cluster and RPBE and ωB97M-V on a cluster": {"on_each_member's_sign": {"agree": 2, "disagree": 0}, "on_each_pair's_order": {"agree": 1, "disagree": 0}}, "all methods": {"on_each_member's_sign": {"agree": 2, "disagree": 0}, "on_each_pair's_order": {"agree": 1, "disagree": 0}}, "HSE06-D3(BJ) against r²SCAN+rVV10": {"on_each_member's_sign": {"agree": 2, "disagree": 0}, "on_each_pair's_order": {"agree": 1, "disagree": 0}, "mean_difference": 0.06, "mean_absolute_difference_as_percent_of_the_mean_size": 6.1, "mean_absolute_difference_in_changes_between_members_as_percent_of_their_mean_size": 0.0}, "rev-vdW-DF2 against r²SCAN+rVV10": {"on_each_member's_sign": {"agree": 2, "disagree": 0}, "on_each_pair's_order": {"agree": 1, "disagree": 0}, "mean_difference": 0.055, "mean_absolute_difference_as_percent_of_the_mean_size": 5.6, "mean_absolute_difference_in_changes_between_members_as_percent_of_their_mean_size": 7.7}, "CCSD(T) on a cluster against r²SCAN+rVV10": {"on_each_member's_sign": {"agree": 2, "disagree": 0}, "on_each_pair's_order": {"agree": 1, "disagree": 0}, "mean_difference": 0.15, "mean_absolute_difference_as_percent_of_the_mean_size": 15.2, "mean_absolute_difference_in_changes_between_members_as_percent_of_their_mean_size": 0.0}, "RPBE against r²SCAN+rVV10": {"on_each_member's_sign": {"agree": 2, "disagree": 0}, "on_each_pair's_order": {"agree": 1, "disagree": 0}, "mean_difference": 0.58, "mean_absolute_difference_as_percent_of_the_mean_size": 58.9, "mean_absolute_difference_in_changes_between_members_as_percent_of_their_mean_size": 30.8}, "ωB97M-V on a cluster against r²SCAN+rVV10": {"on_each_member's_sign": {"agree": 2, "disagree": 0}, "on_each_pair's_order": {"agree": 1, "disagree": 0}, "mean_difference": 0.12, "mean_absolute_difference_as_percent_of_the_mean_size": 12.2, "mean_absolute_difference_in_changes_between_members_as_percent_of_their_mean_size": 15.4}}}, {"quantity": "the reaction energy, in eV", "methods_and_checks": ["Plane-wave PAW DFT on slabs in VASP 6.6.1, with no zero-point terms. A learned potential proposed the structures, r²SCAN+rVV10 converged them, and any other method is a single point on those. Where 17 saddles from the same search were set against experiments, mostly for small molecules on silicon and metals, r²SCAN+rVV10's energy from the gas was off by 0.38 eV on average (70% of their mean size), and too low in 16. Against seven measured activation energies of eliminations from silanes, halodisilanes and germanes in the gas, r²SCAN+rVV10 with zero-point terms was off by 0.18 eV on average (8%), and missed our mark on the changes between like reactions (0.28 eV off, or about 100% of their mean size). On those molecules ωB97M-V (7%) and CCSD(T) (5%) met our marks. The highest step of one atom's removal didn't predict the measured activation energies of eight whole etches of Si and SiO₂, and missed our mark. Three of those, all by halogens or their atoms, had a stage for which no path to a stable product was found, and the other five were off by 0.8 eV on average (about 80%). These checks, and any counts of repeated searches, are from calculations in our DFT code, another code. The quickest 26 of 28 steps that were searched afresh in both codes had the same sort of outcome, though in one a search found only a part of the path. Their r²SCAN+rVV10 barriers and other energies differed by a mean 0.018 eV (under 2%), and by at most 0.05 eV but for two reaction energies (0.13 and 0.28 eV), whose searches probably found different products. The other 2 weren't compared. RPBE has no dispersion term, so can put a state that dispersion binds, as it does a large adsorbed molecule, far too high. The methods' agreement is therefore also counted without it. A value “on a cluster” is a hybrid's on the slab, corrected to the named method on a cluster that is cut from it, and so isn't independent of that hybrid's."], "members": [{"member": "0, (*Si)₃Si(OH), bond to *Si (a back bond)", "note": "It's to the lowest product found, which is at another bond or site than the path. The path's own is -0.11 eV in r²SCAN+rVV10.", "r²SCAN+rVV10": -0.19, "HSE06-D3(BJ)": -0.03, "rev-vdW-DF2": -0.1, "RPBE": 0.46}, {"member": "2, (*Si)Si(OH)₃, bond to *Si (a back bond)", "note": "On its path the second molecule reacts by itself, and relays no proton, and the first only takes its place afterwards. Earlier steps left its group in a pit, and the value includes the relief of any strain there.", "r²SCAN+rVV10": -1.39, "CCSD(T) on a cluster": -1.44, "HSE06-D3(BJ)": -1.22, "rev-vdW-DF2": -1.2, "RPBE": -1.84, "ωB97M-V on a cluster": -1.44}], "agreement": {"margin": 0.03, "all methods but RPBE and CCSD(T) on a cluster and ωB97M-V on a cluster": {"on_each_member's_sign": {"agree": 1, "disagree": 0, "too_close_to_tell": 1}, "on_each_pair's_order": {"agree": 1, "disagree": 0}}, "all methods": {"on_each_member's_sign": {"agree": 1, "disagree": 1}, "on_each_pair's_order": {"agree": 1, "disagree": 0}}, "HSE06-D3(BJ) against r²SCAN+rVV10": {"on_each_member's_sign": {"agree": 1, "disagree": 0, "too_close_to_tell": 1}, "on_each_pair's_order": {"agree": 1, "disagree": 0}, "mean_difference": 0.165, "mean_absolute_difference_as_percent_of_the_mean_size": 20.9, "mean_absolute_difference_in_changes_between_members_as_percent_of_their_mean_size": 0.8}, "rev-vdW-DF2 against r²SCAN+rVV10": {"on_each_member's_sign": {"agree": 2, "disagree": 0}, "on_each_pair's_order": {"agree": 1, "disagree": 0}, "mean_difference": 0.14, "mean_absolute_difference_as_percent_of_the_mean_size": 17.7, "mean_absolute_difference_in_changes_between_members_as_percent_of_their_mean_size": 8.3}, "RPBE against r²SCAN+rVV10": {"on_each_member's_sign": {"agree": 1, "disagree": 1}, "on_each_pair's_order": {"agree": 1, "disagree": 0}, "mean_difference": 0.1, "mean_absolute_difference_as_percent_of_the_mean_size": 69.6, "mean_absolute_difference_in_changes_between_members_as_percent_of_their_mean_size": 91.7}}}]}